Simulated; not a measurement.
{"formula": "ZnAlSn", "space_group": "P4/nmm", "property": "plasma frequency and Fermi velocity", "method": {"name": "r²SCAN", "program": "The DFT code and BoltzTraP2 26.3.1", "known_error": "In our tests on 28 metals, its plasma frequencies missed the measured ones by 13% in the median and were mostly too high, most of all in the magnets Fe and FeSn, at 1.7 and 2.6 times the measured."}, "notes": ["BoltzTraP2 interpolated the bands from 1071 irreducible k-points. The sums over the Fermi surface are at 300 K, without spin–orbit coupling. The plasma frequency is Drude's, unscreened. All electrons are taken to have one mean free path λ, which isn't calculated. Correlations that make electrons heavier are left out.", "The remaining notes are on the crystal's structure and ground state.", "r²SCAN puts grey tin, the reference for Sn, about 0.1 eV per atom too far below white tin, the metal (against the real difference in Mehl et al., arXiv:2010.07168). So a metal's formation energy can be about 0.1 eV too high for each Sn atom, as our fit to measured intermetallics also finds, with a wide scatter. That changes its energy above the hull only where elemental Sn is a competing phase."], "values": {"plasma_frequency_eV": 9.34, "rms_fermi_velocity_1e5_m_per_s": 13.2, "resistivity_times_mean_free_path_1e-16_ohm_m2": 7.78, "lowest_plasma_frequency_eV": 9.21, "highest_plasma_frequency_eV": 9.41, "resistivity_times_mean_free_path_along_best_axis_1e-16_ohm_m2": 7.61, "resistivity_times_mean_free_path_along_worst_axis_1e-16_ohm_m2": 7.86}, "structure": {"origin_choice": 2, "cell": {"a": 4.082, "c": 7.002}, "sites": [["Zn", "2c", 0.25, 0.25, 0.2465], ["Al", "2a", 0.75, 0.25, 0], ["Sn", "2c", 0.25, 0.25, 0.6443]], "relaxed_in": "r²SCAN", "starting_structure": "a calculated one from the Alexandria database"}, "ground_state": {"method": "r²SCAN", "program": "dft", "energy_above_hull_meV_per_atom": 139, "magnetic_order": "none"}, "notes_on_the_results": {"notes": ["The plasma frequency is 9.41 eV in the ab plane and 9.21 along c, with a root mean square of 9.34. On their own k-mesh, these sums have 0.37 states per eV and atom at the Fermi level.", "The resistivity times λ is 7.86 × 10⁻¹⁶ Ω m² in the ab plane and 7.61 along c, with a harmonic mean of 7.78."]}, "run_times": {"this_property": ["r²SCAN single point with band energies, 2 runs (6 atoms, 384 k-points): 12 s (bands at 75 k-points) and 13 s (bands at 175 k-points) on 4 vCPUs.", "r²SCAN single point with band energies, 5 runs (6 atoms, 384 k-points): from 5 s (bands at 320 k-points) to 13 s (bands at 405 k-points) on 16 vCPUs, summing to 39 s.", "BoltzTraP2, band interpolation and Boltzmann transport, 4 runs (6 atoms, 6 bands): from 11 s (75 irreducible k-points) to 20 s (1,071 irreducible k-points) on 4 vCPUs (AMD EPYC), summing to 60 s.", "Together these used 16 vCPU-minutes."]}}